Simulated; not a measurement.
{"formula": "Ti3TaN4", "space_group": "Pm-3m", "property": "electron–phonon coupling and superconductivity", "method": {"name": "Harmonic phonons and their coupling to the electrons by linear response in r²SCAN, without spin–orbit coupling, and then the isotropic Eliashberg equations, with an assumed μ* of 0.13, the conventional value (arXiv:cond-mat/9604124), which we take at the phonons' root mean square energy", "program": "dft", "known_error": "In our tests on 39 superconductors it gave 0.3 to 5.5 times the measured transition temperature, and typically 1.3 times, on 20 its λ was typically 1.5 times the value inferred from experiment, and a few metals that hardly superconduct, or don't, got transitions of up to 12 K."}, "notes": ["The mesh of phonons stands for a supercell 13 Å wide. The electrons' smearing of 0.4 eV, with which the phonons were calculated, can hide a weak charge-density wave. For the sums over the Fermi surface, the phonons and their coupling were interpolated onto a much denser mesh.", "Spin–orbit coupling is left out, which may matter with Ta.", "Our own script gets the gap at 0 K, which is Δ and not 2Δ, from the isotropic transition by Mitrović's fit, the coherence length from that gap, and the penetration depth from λ and the plasma energy, as means over directions for a crystal without defects."], "caution": "Some of these results are doubtful; see the notes after them.", "structure": {"cell": {"a": 4.28}, "sites": [["Ti", "3c", 0, 0.5, 0.5], ["Ta", "1a", 0, 0, 0], ["N", "1b", 0.5, 0.5, 0.5], ["N", "3d", 0.5, 0, 0]], "relaxed_in": "r²SCAN", "starting_structure": "an ordered model of a disordered alloy, made by putting other elements into a structure from the Materials Project or the Crystallography Open Database and relaxing it with the learned potential PET-OMat"}, "values": {"electron_phonon_coupling_lambda": 1.18, "lambda_by_the_element_that_moves": {"Ti": 0.69, "Ta": 0.28, "N": 0.21}, "three_lowest_branches_share_of_lambda_percent": 25, "most_strongly_coupled_share_of_the_zone_that_gives_half_of_lambda_percent": 40, "superconducting_temperature_K": 21, "superconducting_temperature_at_other_mu_star_K": {"0.10": 25, "0.16": 18}, "superconducting_temperature_anisotropic_K": 22, "superconducting_temperature_by_mcmillans_formula_K": 22, "superconducting_temperature_by_allen_and_dynes_formula_K": 23, "superconducting_gap_meV": 3.7, "gap_spread_percent": 39, "london_penetration_depth_nm": 34, "coherence_length_nm": 21, "sommerfeld_coefficient_with_phonon_enhancement_mJ_per_K2_per_mol_of_formula_units": 17, "states_of_both_spins_at_fermi_level_per_eV_per_atom": 0.42, "plasma_energy_eV": 8.6, "root_mean_square_fermi_speed_1e6_m_per_s": 0.81, "coupling_weighted_logarithmic_mean_phonon_energy_meV": 24, "coupling_weighted_root_mean_square_phonon_energy_meV": 33, "lambda_times_mean_square_phonon_energy_meV2": 1300, "phonon_energy_below_which_half_of_lambda_lies_meV": 22, "highest_phonon_energy_meV": 81}, "ground_state": {"method": "r²SCAN", "program": "dft", "energy_above_hull_meV_per_atom": 64, "magnetic_order": "none"}, "notes_on_the_results": {"notes": ["The anisotropic transition temperature is from equations that let the gap vary over the Fermi surface, and follow the density of states away from the Fermi level. At a quarter of that temperature, the middle 90% of the states at the Fermi level have gaps of 3.00 to 4.46 meV, a spread of 39% of their mean.", "With an eighth of the points on the mesh for the Fermi surface, λ comes out 1% lower, and the transition 0.4 K lower. The full mesh's density of states is within 3% of the converged one. The phonons' own mesh wasn't refined. The phonons were calculated directly at none of the wavevectors that would double the primitive cell, so an instability there could be missed."]}, "run_times": {"this_property": ["r²SCAN single point, 2 runs (8 atoms): 5 s (108 k-points) and 8 s (1,024 k-points) on 4 vCPUs (AMD EPYC).", "r²SCAN relaxation (8 atoms, 500 k-points, 4 steps): 11 s on 4 vCPUs (AMD EPYC).", "r²SCAN DFPT electron–phonon coupling with its ground state, Boltzmann resistivity and Eliashberg equations (8 atoms, 9×9×9 k-mesh, 3×3×3 q-mesh, 20×20×20 fine k- and q-mesh): 36 min on 60 vCPUs (Intel Xeon).", "Together these used 36 vCPU-hours."]}}